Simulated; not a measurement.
{"step": "MoO2Cl2* → MoOCl2* + O*", "face": "Mo₃Si(110)", "about": "Part of a network of reactions for the thermal atomic layer deposition of Mo3Si on itself. The slab was cut from the crystal at rev-vdW-DF2's lattice (a = 4.891 Å), and is 6.7 Å thick, with its lowest 44% of atoms held and Si outermost. In rev-vdW-DF2 it had the lowest surface energy of 15 endings of 5 low-index faces that aren't polar, each in its smallest cell, at chemical potentials midway between those of the film's equilibria with its two neighbouring solids. In rev-vdW-DF2's tests of this slab with Cl, CO and an adatom, a finer k-mesh than the energies' moved an energy of adsorption by up to 0.008 eV (0.5%), a wider cell (where the site was the same) by 0.005 eV (0.3%), and more held layers by 0.05 eV (3.1%), where the percentages are of those energies' mean size.", "method": "Plane-wave PAW DFT in our DFT code. rev-vdW-DF2 made the structures and vibrations, from starts that learned potentials proposed, and r²SCAN+rVV10, optB88-vdW and RPBE are single points on those structures. optB88-vdW is close kin to rev-vdW-DF2, so their agreement shows little, and RPBE has no dispersion, so it binds large fragments too weakly. A star marks what is adsorbed. Each fragment is alone in its cell on a clean face, where a film that grows is crowded and rough. Energies are electronic, with no zero-point energy unless they say so. The slab is Mo48Si24, with its lowest 32 atoms held, in a cell of 1.35 nm² by 22.5 Å, with a dipole correction. Its k-mesh is 2×2 shifted for structures and 3×3 shifted for energies, which are extrapolated from a Gaussian smearing of 0.2 eV. Each energy had a search for lower electronic states. rev-vdW-DF2's also tested for a magnet, and the other methods have spin only where it found one. Wavenumbers are with the slab held still, so by the reduced mass the stretch of a bond to one of its atoms is too low, by up to about half where that atom is much the lighter. Reactants and products are each at their lowest found, and apart, from runs that aren't among those timed here. For a metal complex that any cycle doses, a whole silane, H2, O2, O3 and N2O, that is only among the forms in which it lands from the gas. Free molecules and solids were relaxed in rev-vdW-DF2 too, in cells and meshes of their own, and each method has one cutoff for them and the slab. Atoms count as bonded within 1.22 times the sum of their covalent radii plus 0.1 Å, and hollows of different stacking aren't told apart.", "search": "The learned potential PET-MAD began 18 scans and 40 guesses with the bonds half made, and refined the lowest, which it also tried at 24 other places. Another learned potential climbed from 32 copies of the lowest tops. DFT tried 3 of the lowest paths, and a lower one may exist. Moves between sites and conformers are taken to be faster than the step. One calculator jumped between all these structures, which is the likely cause of any warning on its trajectory's energy.", "known_errors": ["Against 15 barriers of small molecules on Ru, Rh, Ir and NiAl, derived from measurements (three are those of functionals that match molecular beams, one of them RPBE), the mean absolute error was 0.41 eV (46% of the mean size) in rev-vdW-DF2, 0.50 (55%) in r²SCAN+rVV10, 0.35 (39%) in optB88-vdW and 0.16 (18%) in RPBE. On average rev-vdW-DF2 put the 7 from the gas 0.56 eV (77%) too low, the 5 splittings on the surface 0.29 eV (31%) too low and the 3 recombinations 0.28 eV (22%) too high. In rev-vdW-DF2, 29 differences between them of over 0.2 eV (0.87 on average) were 58% off, and 86% had the right sign. So rev-vdW-DF2 missed our pass mark (0.2 eV and 25%, with differences under 50% off and 85% right in sign). RPBE met it. Trends between faces are barely tested. No measured case had a halogen, a precursor or a large ligand, or was on Mo or a silicide.", "In all 26 whole reactions that were checked against tabulated enthalpies (of metal halides, carbonyls and RuO₄), all four methods put the way from the gaseous precursor to the film too far uphill, by a mean 1.6 to 1.9 eV a molecule (47% to 57% of the mean size). Their spread doesn't show this error, and how it's shared among the steps is unknown.", "A random 162 steps were searched again on PET-MAD alone, about three times as hard and from another seed. In rev-vdW-DF2 its top was over 0.1 eV lower (about 14% of a typical barrier) in 24, and that much higher in 11. Only 10 of the lower ones were converged saddles that lead to the products, and those were at most 0.5 eV lower.", "As a test of the program alone, VASP made r²SCAN+rVV10 single points on the same structures for 1099 steps of smaller fragments without spin. Its barriers differed from our DFT code's by a mean 0.004 eV (0.6% of their mean size), and by at most 0.03."], "outcome": "The top is a saddle that was converged on DFT's forces, with a negative curvature along its mode. DFT relaxations from its two sides gave the structures before and after it. Those could stop at 0.05 eV/Å, so either may be a shelf and no true minimum.", "top_above_the_reactants_eV": {"rev-vdW-DF2": 0.72, "r²SCAN+rVV10": 0.72, "optB88-vdW": 0.7, "RPBE": 0.55, "range": "0.17 eV, 25% of their mean size (0.02 eV without RPBE)"}, "top_above_the_free_molecule_eV": {"rev-vdW-DF2": -2.25, "r²SCAN+rVV10": -2.47, "optB88-vdW": -2.26, "RPBE": -0.42, "range": "2.05 eV, 111% of their mean size (0.22 eV without RPBE)", "signs": "agree"}, "reaction_energy_eV": {"rev-vdW-DF2": 0.03, "r²SCAN+rVV10": 0.09, "optB88-vdW": 0.02, "RPBE": -0.2, "range": "0.29 eV, of values near zero (0.07 eV without RPBE)", "signs": "differ, but only by RPBE's"}, "rates": {"about": "By transition-state theory, at kT/h over the highest in free energy of the top and the two sides, with no tunnelling, diffusion or count of equivalent paths. Where two fragments meet, a constant is per site, and is to be multiplied by both coverages. The adsorbate's atoms vibrate harmonically on a rigid slab, with imaginary modes and those under 50 cm⁻¹ raised to that, which understates the entropy of what is loosely bound.", "°C": [200, 300, 400], "forward": {"rev-vdW-DF2_zero_point_change_to_the_top_eV": -0.03, "rev-vdW-DF2_prefactor_over_the_top_at_300_°C_per_s": "2.0e+13", "log10_rate_constant_per_s": {"rev-vdW-DF2": [5.9, 7.2, 8.2], "r²SCAN+rVV10": [5.9, 7.3, 8.2], "optB88-vdW": [6.1, 7.4, 8.3], "RPBE": [7.7, 8.7, 9.5], "range": [1.8, 1.5, 1.3], "range_without_RPBE": [0.2, 0.2, 0.1]}}, "backward": {"rev-vdW-DF2_zero_point_change_to_the_top_eV": -0.01, "rev-vdW-DF2_prefactor_over_the_top_at_300_°C_per_s": "9.0e+12", "log10_rate_constant_per_s": {"rev-vdW-DF2": [5.7, 7.0, 7.9], "r²SCAN+rVV10": [6.4, 7.6, 8.4], "optB88-vdW": [5.8, 7.1, 8.0], "RPBE": [5.1, 6.5, 7.5], "range": [1.3, 1.1, 0.9], "range_without_RPBE": [0.7, 0.6, 0.5]}}, "from_the_gas": {"about": "Of an ideal gas that is trapped at every collision, and then either leaves or takes this step, on 15 sites a nm².", "collisions_per_site_and_s_at_10_Pa": [5700.0, 5200.0, 4800.0], "log10_chance_per_collision": {"rev-vdW-DF2": [0.0, 0.0, 0.0], "r²SCAN+rVV10": [0.0, 0.0, 0.0], "optB88-vdW": [0.0, 0.0, 0.0], "RPBE": [-1.2, -1.8, -2.2], "range": [1.2, 1.8, 2.2], "range_without_RPBE": [0.0, 0.0, 0.0]}}}, "in_rev-vdW-DF2": {"apart": {"MoO2Cl2*": "Mo to 3 Mo and 3 Si; Cl to 1 Mo (×2); O to 1 Mo and 1 Si (×2)", "MoOCl2*": "Mo to 3 Mo and 2 Si; Cl to 1 Mo; O to 1 Mo and 1 Si", "O*": "O to 2 Mo and 1 Si"}, "along_the_path": {"before": {"eV_against_the_top_on_the_structures_mesh": -0.65, "parting_Mo1–O5_Å": 2.08, "bonded": "Mo to 3 Mo and 3 Si; Cl to 1 Mo; O to 1 Mo and 1 Si (×2)"}, "top": {"eV_against_the_top_on_the_structures_mesh": 0.0, "parting_Mo1–O5_Å": 2.71, "bonded": "Mo to 3 Mo and 3 Si; Cl to 1 Mo; O to 1 Mo and 1 Si; O to 2 Mo and 1 Si"}, "after": {"eV_against_the_top_on_the_structures_mesh": -0.09, "parting_Mo1–O5_Å": 3.13, "bonded": "Mo to 3 Mo and 3 Si; Cl to 1 Mo; O to 1 Mo and 1 Si; O to 2 Mo and 1 Si"}}, "at_the_top": {"bonds_to_the_slab_Å": {"Mo1–Si(s)": [2.4, 3.08, 3.15], "Mo1–Mo(s)": [2.73, 2.83, 2.94], "Cl3–Mo(s)": [2.8], "O4–Si(s)": [1.71], "O4–Mo(s)": [2.23], "O5–Si(s)": [1.69], "O5–Mo(s)": [2.14, 2.54]}, "own_bonds_Å": {"Mo1–Cl2": 2.31, "Mo1–Cl3": 2.55, "Mo1–O4": 2.02}, "bader_charge_e": -2.72, "bader_charges_e": {"Mo1": 1.01, "Cl2": -0.52, "Cl3": -0.55, "O4": -1.32, "O5": -1.35}, "work_function_eV": {"clean": 4.7, "with_it": 5.25}, "d_band_centre_of_the_bonded_atoms_when_clean_eV": -0.33, "largest_move_of_a_slab_atom_Å": 0.21, "wavenumbers_cm-1": "199i 58 72 89 110 132 144 198 223 302 347 368 470 575 614", "structure_Å": "Mo1 0.00 0.00 1.06; Cl2 1.68 -0.32 2.61; Cl3 -0.76 2.28 1.91; O4 -1.95 -0.49 1.18; O5 -0.12 -2.71 1.01; Mo(s) -0.89 0.97 -1.57; Mo(s) 1.12 -0.48 -1.50; Mo(s) -1.33 -1.81 -0.50; Si(s) 1.24 1.77 0.00; Si(s) -2.97 0.26 0.04; Si(s) 1.25 -2.62 0.03; Mo(s) -0.52 3.66 -0.52; Mo(s) -0.50 -4.69 -0.52"}}, "doubts": ["Some of these results are doubtful; see the notes after them."], "notes_on_the_results": {"doubts": ["On PET-MAD the molecule broke as it landed in 12 of 112 tries, so it probably also has a faster way to split than this one."]}, "run_times": ["a search for a fragment's poses with the learned potential PET-MAD (77 atoms): 791 s on 16 vCPUs (AMD EPYC).", "a search for a step's saddles with the learned potential PET-MAD (77 atoms): 1,021 s on 16 vCPUs (AMD EPYC).", "rev-vdW-DF2 search for a saddle and its ends in our DFT code, with the learned potential PET-MAD choosing the steps (77 atoms): 1,279 s on 16 vCPUs (AMD EPYC).", "rev-vdW-DF2 relaxation of a slab in our DFT code (72 atoms): 31 s on 16 vCPUs (AMD EPYC).", "rev-vdW-DF2 single point on a slab in our DFT code, with a search for lower electronic states, 3 runs (72 to 77 atoms): 19 to 375 s each on 16 vCPUs (AMD EPYC).", "r²SCAN+rVV10 single point on a slab in our DFT code, with a search for lower electronic states, 2 runs (72 to 77 atoms): 95 to 207 s each on 16 vCPUs (AMD EPYC).", "optB88-vdW single point on a slab in our DFT code, with a search for lower electronic states, 2 runs (72 to 77 atoms): 30 to 73 s each on 16 vCPUs (AMD EPYC).", "RPBE single point on a slab in our DFT code, with a search for lower electronic states, 2 runs (72 to 77 atoms): 39 to 79 s each on 16 vCPUs (AMD EPYC).", "searches for saddles and their ends with a learned potential, and not DFT (77 atoms): 22 s on one shared H100.", "rev-vdW-DF2 force constants of an adsorbate by finite differences in our DFT code (77 atoms): 659 s on 16 vCPUs (AMD EPYC)."]}